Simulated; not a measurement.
{"formula": "CuGaSiSe4", "space_group": "I-4", "property": "band gap under pressure", "method": {"name": "r²SCAN, from cells of slightly less and more volume with the shape and atoms relaxed, at 0 K", "program": "dft", "known_error": "In our tests of r²SCAN on nine mostly stiff crystals without moments, the gap's dE/d ln V was on average 1.0 eV from the measured one and its dE/dP 7 meV per GPa, though a soft crystal's error per GPa can be many times that."}, "notes": ["The remaining notes are on the crystal's structure and ground state.", "r²SCAN puts Cu's and Ag's filled d levels too high, so such a compound's gap is typically 0.6 to 1.1 eV too narrow, and can close."], "structure": {"cell": {"a": 5.63, "c": 10.279}, "sites": [["Cu", "2a", 0, 0, 0], ["Ga", "2b", 0, 0, 0.5], ["Si", "2c", 0, 0.5, 0.25], ["Se", "8g", 0.2454, 0.2527, 0.1344]], "relaxed_in": "r²SCAN", "starting_structure": "a calculated one, made by putting other elements into a structure from the Materials Project or the Crystallography Open Database and relaxing it with the learned potential PET-OMat"}, "values": {"gap_slope_with_pressure_meV_per_GPa": 86.4, "gap_slope_with_log_volume_eV": -3.88, "least_direct_gap_slope_with_log_volume_eV": -3.88, "hydrostatic_bulk_modulus_GPa": 44.9}, "ground_state": {"method": "r²SCAN", "program": "dft", "energy_above_hull_meV_per_atom": 8, "band_gap_eV": 1.88, "magnetic_order": "none"}, "notes_on_the_results": {"notes": ["With 2% less and more volume (steps of 0.02 in ln V), and the shape and atoms relaxed, the pressure changes by +0.94 and −0.85 GPa, which is a bulk modulus of 44.9 GPa. Each 1% of volume changes a by 0.41% and c by 0.18%.", "The r²SCAN gap changes by +77 meV when squeezed and by −78 meV when stretched, so dE/d ln V is −3.88 eV and dE/dP is 86.4 meV per GPa.", "The gap stays direct, so the least direct gap has nearly the same slope."]}, "run_times": {"this_property": ["r²SCAN relaxation in a fixed cell, 5 runs (7 atoms, 245 k-points): from 7 s (1 step) to 14 s (2 steps) on 16 vCPUs (AMD EPYC), summing to 53 s.", "r²SCAN single point with band energies, 3 runs (7 atoms, 4×4×4 k-mesh): from 8 s (bands at 24 k-points) to 13 s (bands at 44 k-points) on 4 vCPUs (AMD EPYC), summing to 31 s.", "Together these used 16 vCPU-minutes."]}}